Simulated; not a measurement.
{"formula": "MgIr4", "space_group": "I4/m", "property": "optical response and colour of a metal", "method": {"name": "r²SCAN", "program": "dft", "known_error": "In our tests on 21 metals, its reflectance near 633 nm missed the measured one by 4 percentage points in the median, but by 19 to 28 in copper, TiN and AuAl₂, and in an earlier test by 38 in VN."}, "notes": ["The spectrum is that of independent particles, without local fields or spin–orbit coupling. The free electrons' damping isn't calculated, but taken as 0.1 eV. The transitions between bands are smeared by 0.1 eV, and their lifetimes, which would smooth peaks and dips, are left out.", "A reflectance is a flat surface's at normal incidence, and the colour is that of its mirror reflection in daylight. They and ε are means over polarisations. The film is free-standing and has that mean ε, and the sunlight is AM1.5G. The sphere is far smaller than the wavelength, and a value for a range is a mean over photon energy.", "The lowest plasmon is taken as the first energy at which ε₁ rises through zero with an ε₂ under 2, or under 5 if that zero is sharp."], "structure": {"cell": {"a": 6.107, "c": 3.864}, "sites": [["Mg", "2a", 0, 0, 0], ["Ir", "8h", 0.1924, 0.3986, 0]], "relaxed_in": "r²SCAN", "starting_structure": "a calculated one from the Alexandria database"}, "values": {"unscreened_plasma_energy_of_free_electrons_eV": 3.29, "least_unscreened_plasma_energy_over_polarisations_eV": 2.99, "polarisation_of_plasmon_and_onset": "along c", "lowest_plasmon_eV": null, "interband_onset_eV": null, "reflectance_percent": {"450 nm": 70, "550 nm": 67, "633 nm": 67, "650 nm": 67}, "permittivity_at_633_nm": {"ε1": -1.9, "ε2": 46}, "interband_ε2": {"0.5 eV": 82, "0.75 eV": 84, "1 eV": 62, "1.25 eV": 65, "1.5 eV": 63, "2 eV": 45, "3 eV": 22, "5 eV": 7.1}, "plasmonic_quality_−ε1/ε2_at_633_nm": 0.04, "colour_CIELAB": {"L*": 86, "a*": 0, "b*": -2, "C*": 2}, "sunlight_absorbed_by_an_opaque_piece_percent": 31, "daylight_through_a_10_nm_film_percent": 8, "width_of_hyperbolic_range_eV": 0.0, "absorption_of_a_small_sphere_in_water_um2_per_um3": {"400 to 700 nm": 7.1, "700 to 1350 nm": 2.3}, "mean_interband_ε2_from_800_to_2500_nm": 71}, "ground_state": {"method": "r²SCAN", "program": "dft", "energy_above_hull_meV_per_atom": 76, "magnetic_order": "none"}, "notes_on_the_results": {"notes": ["The free electrons' plasma energy is 3.29 eV (3.0 across c and 3.8 along c). The plasmon is given for light polarised along c, where the crystal conducts best. That polarisation's ε₁ first rises through zero at 0.45 eV, but with an ε₂ of 101 that is too damped to count as a plasmon. That polarisation has no plasmon up to 24 eV.", "For light polarised along c, the ε₂ of the transitions between bands is already over 1 at 0.3 eV, the lowest energy that is looked at, so no onset is given.", "At 633 nm, by axis, ε is 2.7 + 46i across c and −11 + 45i along c. Depending on the polarisation, it reflects 65% across c and 70% along c, a contrast of 5 points.", "The absorption of a small sphere of it in water has no strong, clear peak between 0.5 and 5 eV, but rises to 65 μm² per μm³ by 5 eV. The sphere's plasmon needs ε₁ near −3.5 and a small ε₂.", "From 7.14 eV to 7.53 eV, ε₁ is negative for one polarisation and positive for another, and that is the widest of several such stretches. But to count as hyperbolic it has to be larger in size than ε₂ in both, and no such range is 0.05 eV wide. Within that stretch it comes nearest at 7.26 eV, where ε is −0.53 + 4.0i across c and 0.48 + 3.6i along c."]}, "run_times": {"this_property": ["r²SCAN single point with independent-particle optics (5 atoms, 864 k-points, 432-point k-mesh for the optics, 83 bands, k·p interpolation between the k-points): 1.7 min on 4 vCPUs (Intel Xeon)."]}}